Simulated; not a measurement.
{"subject": "Diffusion of one Ge adatom on Ru(0001), with a full layer of H in fcc hollows", "series": ["Adatoms on Ru(0001), with a full layer of H in fcc hollows, in which the adatom changes"], "substrate": "The cell has Ru₆₄H₁₆ and one adatom, in 10.79 × 10.79 Å at 120°, and is 22.9 Å high. The slab was cut from the bulk crystal, with 4 atomic layers. The lowest 2 are held at the bulk's places. Its lattice constants are r²SCAN+rVV10's. The clean slab was relaxed in each semilocal method, also from one random shake, which found nothing lower by over 0.02 eV.", "method": {"r²SCAN+rVV10": "Plane-wave PAW in the DFT code, with a cutoff of 510 eV (the middle of a smooth one), 3 × 3 k-points centred on Γ, Gaussian smearing of 0.15 eV extrapolated to zero, and a dipole correction. Sites and saddles were run without spin, unless a test of each found a lower magnetic state. Each site and saddle is converged to 0.03 eV/Å on DFT's own forces, and each saddle's DFT curvature along its path is negative or nearly zero, unless a doubt says otherwise. Forces had an SCF tolerance of 1e-6 eV an atom, which is looser than the default. Each energy had the default, and the program's search for lower electronic states.", "rev-vdW-DF2": "Converged in the same way in the same cell, with a cutoff of 510 eV. Its points began at r²SCAN+rVV10's, and it had no search of its own for other sites or paths.", "RPBE": "Converged in the same way in the same cell, with a cutoff of 510 eV. Its points began at r²SCAN+rVV10's, and it had no search of its own for other sites or paths.", "search": "The learned potential PET-MAD-S v1.6.0, corrected to this case's 20 r²SCAN+rVV10 points, proposed the structures. From 6 unlike places it found 4 sites and traced 4 paths between sites. Exchange with the surface's atoms isn't covered. Every energy here is DFT's, but which sites a saddle joins, and the stability of each point in other directions, rest on that corrected potential. Two uncorrected potentials also relaxed starts on and between the surface's caps. DFT tried 2 proposals of theirs, which gave no site under the lowest until then.", "left_out": "The energies have no zero-point or thermal part, and no spin–orbit coupling. The cell is neutral, and the surface has no defects but those named."}, "known_errors": ["Against 87 measured barriers on flat faces, mostly of metals, r²SCAN+rVV10's median error is 26% (0.08 eV), more often too high than too low, which misses our mark of 20%. Between cases that share an adatom or a substrate and differ by over 0.1 eV, it has the right order in 169 of 186 pairs, with a mean error of 47% of the mean difference. The measurements have errors too, and those of different laboratories sometimes differ severalfold. Only 9 of them aren't on metals (Ge(001), Si(001), TiO2(110), graphene), and there the median error is 31% (0.09 eV), or 26% in PBEsol.", "Against 26 measured adsorption energies of metal atoms, nearly all on metals, r²SCAN+rVV10's median error is 26% (0.53 eV; always guessing the measured median gives 15%), and it binds too strongly in 21. That misses our mark of 10%.", "A harder search from other starts, begun on another potential, was made for 19 random cases of this sort (4 slower ones, on the less symmetric faces above all, had not ended, and may do worse). It changed 1 of 18 barriers by over 0.03 eV (+0.12 eV), and 3 more had a value in only one of the searches. Rearranged structures are only met by chance, and it met one over 0.1 eV below the usual search's lowest in 4 of those cases. In one its lowest site was 0.1 eV (3%) lower.", "Thicker or wider slabs of this sort weren't tried with an adatom."], "meanings": "An adsorption energy is from the clean slab and the free atom, and is negative where the atom binds. A barrier for hopping is the highest saddle on the lowest route that was found from the adatom's lowest site to a copy of it, less that site's energy. A structure counts as rearranged, and not as a site, if an atom of the slab has left its place, or if the adatom lies over 2 Å below where it would touch the slab from above (by covalent radii). Hydrogen isn't counted in that height, and at a site the hydrogens may have turned, and one may have left its atom, by up to 4.2 Å.", "energies_eV": {"barrier for hopping, in the easiest direction": {"r²SCAN+rVV10": 0.887, "rev-vdW-DF2": 0.872, "RPBE": 0.917}, "adsorption energy": {"r²SCAN+rVV10": -3.982, "rev-vdW-DF2": -3.855, "RPBE": -3.228}}, "agreement_between_methods": ["The barrier for hopping spans 0.045 eV among these 3 methods, or 5% of their mean size.", "The adsorption energy spans 0.754 eV among these 3 methods, or 20% of their mean size.", "They agree on the sign of each energy that more than one of them gives."], "rates_per_second": {"about": "At 25, 100, 250 and 400 °C, for crossing one copy of that saddle from the site that its barrier counts from, by transition-state theory with no tunnelling or recrossing. The prefactors haven't been checked against measurements, and an error of 0.1 eV in a barrier changes a rate 49-fold at 25 °C and 5.6-fold at 400 °C.", "hopping, in the easiest direction": {"prefactor": "6.2e12, 7.8e12, 1.1e13, 1.4e13 (assumed to be kT/h, so these rates may be tenfold off or more)", "r²SCAN+rVV10": "6.3e-3, 8.1e0, 3.1e4, 3.2e6", "rev-vdW-DF2": "1.1e-2, 1.3e1, 4.3e4, 4.2e6", "RPBE": "2.0e-3, 3.2e0, 1.6e4, 1.9e6", "fastest_over_slowest": "5.8, 4.1, 2.7, 2.2"}}, "routes_in_r²SCAN+rVV10": {"barrier for hopping, in the easiest direction": "Routes of this height span the whole plane. On the corrected potential one of them has 1 move, of 2.7 Å, and advances by (1.4, -2.3) Å. At its highest saddle it is mostly the surface's atoms that move."}, "sites_and_saddles_in_r²SCAN+rVV10": {"lowest site": {"nearest_neighbours_A": "3 Ru at 2.50", "height_over_the_clean_slab's_outermost_atom_A": 1.01, "most_displaced_atom_of_the_slab": "H, by 1.96 Å, with its neighbours 3 Ru at 1.88, 3 Ru at 1.99 Å", "adatom's_Bader_charge_e": 0.35, "adatom's_Hirshfeld_moment_muB": 0.0, "change_in_the_work_function_eV": -0.06, "atoms_around_the_adatom_A": "Ge 0.00 0.00 0.00; Ru 1.36 0.79 -1.95; Ru 0.00 -1.57 -1.95; Ru -1.36 0.79 -1.95; H 1.32 -2.35 -0.97; H 2.69 0.03 -0.97; H -1.32 -2.35 -0.97; H -2.69 0.03 -0.97; H -1.38 2.32 -0.97; H 1.38 2.32 -0.97; H 0.00 0.00 -2.97; Ru 2.72 -1.57 -2.03; Ru -2.72 -1.57 -2.03; Ru 0.00 3.14 -2.03"}, "saddle of the hop": {"energy_over_the_lowest_site_eV": 0.887, "nearest_neighbours_A": "2 H at 2.09, 1 H at 2.47, 2 Ru at 2.54, 1 Ru at 2.73", "height_over_the_clean_slab's_outermost_atom_A": 1.05, "most_displaced_atom_of_the_slab": "H, by 1.03 Å, with its neighbours 1 Ru at 1.67, 2 Ru at 1.68 Å", "adatom's_Bader_charge_e": 0.4, "adatom's_Hirshfeld_moment_muB": 0.0, "change_in_the_work_function_eV": -0.12, "adatom's_rough_share_of_the_motion_along_the_path": 0.01, "atoms_around_the_adatom_A": "Ge 0.00 0.00 0.00; H 1.41 1.17 -1.00; H -1.41 1.17 -1.00; H 0.00 -1.33 -2.08; Ru -1.46 -0.49 -2.02; Ru 1.46 -0.49 -2.02; Ru 0.00 1.83 -2.02; H -2.68 -1.33 -0.98; H 2.68 -1.33 -0.98; H 0.00 3.36 -1.02; Ru 0.00 -3.00 -2.09; Ru -2.72 1.82 -2.09; Ru 2.72 1.82 -2.09; H -1.37 -3.65 -1.02; H 1.37 -3.65 -1.02"}}, "clean_surface": {"work_function_eV": {"r²SCAN+rVV10": 5.06, "rev-vdW-DF2": 5.17, "RPBE": 4.83}, "top_layer's_d_band_centre_from_the_Fermi_level_eV": {"r²SCAN+rVV10": {"Ru": -1.83}}}, "free_atom": {"moment_muB": {"r²SCAN+rVV10": 2.0, "rev-vdW-DF2": 2.0, "RPBE": 2.0}}, "run_times": ["r²SCAN+rVV10 relaxation of a clean slab (80 atoms): 441 s on 16 vCPUs (AMD EPYC).", "search for sites and paths on the learned potential PET-MAD-S v1.6.0 (81 atoms): 105 s on 8 vCPUs (Intel Xeon).", "r²SCAN+rVV10 single points that steer the search in the DFT code, 7 runs (81 atoms): 10 to 23 s each on one H100.", "search for sites and paths on the learned potential PET-MAD-S v1.6.0, corrected to the DFT points so far, 4 runs (81 atoms): 154 to 450 s each on 8 vCPUs (AMD EPYC, Intel Xeon).", "r²SCAN+rVV10 points that settle a minimum, and its search for lower states, in the DFT code, 3 runs (81 atoms): 43 to 58 s each on one H100.", "r²SCAN+rVV10 points that settle a saddle, and its search for lower states, in the DFT code, 2 runs (81 atoms): 61 to 74 s each on one H100.", "search for sites between the caps, on the learned potential PET-MAD-S v1.6.0 (81 atoms): 23 s on 16 vCPUs (Intel Xeon).", "search for sites between the caps, on the learned potential PET-OMat-S v1.0.0 (81 atoms): 21 s on 16 vCPUs (Intel Xeon).", "r²SCAN+rVV10 single point of a clean slab, with the search for lower states, in the DFT code (80 atoms): 426 s on 16 vCPUs (AMD EPYC).", "r²SCAN+rVV10 states of a free atom in the DFT code (1 atoms): 141 s on 8 vCPUs (AMD EPYC).", "rev-vdW-DF2 relaxation of a clean slab, 2 runs (80 atoms): 35 to 281 s each on 16 vCPUs (AMD EPYC).", "rev-vdW-DF2 single point of a clean slab, with the search for lower states, in the DFT code (80 atoms): 289 s on 16 vCPUs (AMD EPYC).", "rev-vdW-DF2 states of a free atom in the DFT code (1 atoms): 90 s on 8 vCPUs (AMD EPYC).", "rev-vdW-DF2 points that settle a minimum, and its search for lower states, in the DFT code (81 atoms): 31 s on one H100.", "rev-vdW-DF2 points that settle a saddle, and its search for lower states, in the DFT code (81 atoms): 45 s on one H100.", "RPBE relaxation of a clean slab, 2 runs (80 atoms): 30 to 266 s each on 16 vCPUs (AMD EPYC).", "RPBE single point of a clean slab, with the search for lower states, in the DFT code (80 atoms): 233 s on 16 vCPUs (AMD EPYC).", "RPBE states of a free atom in the DFT code (1 atoms): 87 s on 8 vCPUs (AMD EPYC 9755).", "RPBE points that settle a minimum, and its search for lower states, in the DFT code (81 atoms): 33 s on one H100.", "RPBE points that settle a saddle, and its search for lower states, in the DFT code (81 atoms): 38 s on one H100."]}